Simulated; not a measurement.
{"formula": "SrScH5", "space_group": "C2/c", "property": "band gap", "method": {"name": "HSE06, without phonons or spin–orbit coupling, but for the values that name the coupling", "program": "dft", "known_error": "In our tests on 150 semiconductors to which it gave 1 to 4 eV, HSE06 missed the measured gap by 0.3 eV on average, and was up to about 1 eV too narrow in ionic ones."}, "notes": ["HSE06's band edges were sought on its k-mesh, at points where the ground state's bands lie at or near their edges, and where its own levels pointed to a narrower gap. So a place that symmetry doesn't fix is usually taken from those bands, and is only rough.", "Coordinates of k are in the reciprocal axes of the conventional cell."], "values": {"band_gap_eV": 2.57, "gap_type": "indirect", "valence_top_at": "Γ", "conduction_bottom_at": "near k = (0.5, 0, 0.17)", "least_direct_gap_eV": 3.27, "least_direct_gap_at": "Γ", "band_gap_with_spin_orbit_eV": 2.56}, "structure": {"cell": {"a": 4.099, "b": 14.54, "c": 5.276, "beta": 91.96}, "sites": [["Sr", "4e", 0, 0.1693, 0.25], ["Sc", "4e", 0, 0.4271, 0.25], ["H", "4e", 0, 0.8792, 0.25], ["H", "8f", 0.0049, 0.3189, 0.0145], ["H", "8f", 0.2199, 0.4681, 0.5811]], "relaxed_in": "r²SCAN", "starting_structure": "a calculated one from the Alexandria database"}, "ground_state": {"method": "r²SCAN", "program": "dft", "energy_above_hull_meV_per_atom": 26, "band_gap_eV": 1.87, "magnetic_order": "none"}, "notes_on_the_results": {"notes": ["The gap with spin–orbit coupling is HSE06's, less the 0.01 eV that the coupling takes from the gap in r²SCAN on this structure."]}, "run_times": {"this_property": ["HSE06 single point with band energies (14 atoms, 72 k-points, bands at 1 k-point): 15 s on 16 vCPUs (Intel Xeon).", "r²SCAN+SOC single point with band energies (14 atoms, 72 k-points, with a search for the band edges over many further k-points): 8 s on 16 vCPUs (Intel Xeon).", "Together these used 6.1 vCPU-minutes.", "Of these, the runs added for a study of the band edges with spin–orbit coupling (methods run: r²SCAN+SOC) used 2.1 vCPU-minutes.", "A calculation may also rest on runs that weren't added for it."]}}